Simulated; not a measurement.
{"formula": "Ba6As3Se", "space_group": "P2_1/c", "property": "magnetic ground state among collinear orders", "method": {"name": "r²SCAN+rVV10", "program": "dft", "known_error": "On metals with no moment on V to Ni or in an f shell in our tests, it told rightly whether a magnet has a net moment or is an antiferromagnet in 4 of 7, gave moments to 7 of 18 that have no magnetic order, and made weak magnets' moments several times too large. Its competing phases and elements may have used any of our builds. Put on one zero, their energies agreed within 0.13 meV per atom in nine of ten, but about one magnetic run in fifty ended in another state."}, "notes": ["The moments are spins alone, and a site's is that within a sphere whose radius is about 0.4 of its atom's shortest bond.", "A label such as Ba1 counts that element's sites, in the structure's order.", "The polarisation is averaged over about 0.1 eV."], "caution": "Some of these results are doubtful; see the notes after them.", "values": {"magnetic_order": "ferromagnetic", "kind_of_order_is_decided_in_this_method": false, "net_moment_μB_per_formula_unit": 0.93, "magnetisation_T": 0.027, "site_moments_μB": {"Ba1": 0.05}, "spin_polarisation_at_fermi_level_percent": 87, "list_of_orders": [{"order": "parallel spins", "energy_meV_per_magnetic_atom": 0}, {"order": "no moments", "energy_meV_per_magnetic_atom": 25}]}, "structure": {"cell": {"a": 7.858, "b": 8.751, "c": 14.003, "beta": 123.16}, "sites": [["Ba", "4e", 0.0884, 0.0664, 0.2484], ["Ba", "4e", 0.2607, 0.6903, 0.0829], ["Ba", "4e", 0.4015, 0.1833, 0.081], ["As", "2a", 0, 0, 0], ["As", "4e", 0.3003, 0.0995, 0.7511], ["Se", "2d", 0.5, 0, 0.5]], "relaxed_in": "r²SCAN+rVV10", "starting_structure": "a calculated one from the Alexandria database"}, "ground_state": {"method": "r²SCAN+rVV10", "program": "dft", "energy_above_hull_meV_per_atom": 106}, "notes_on_the_results": {"notes": ["By their coarse meshes of k-points, the list's energies can be several meV off.", "The magnetic order is undecided, since a rougher run with opposed spins, which are slight within the atomic spheres, ended near or below parallel spins and wasn't followed up. The values are for the lowest of the other states. DFT often gives a metal weak moments that the real one lacks, so this one's may not be real.", "No state is clearly lower than this one, of those found from seven collinear starts. The list's distances and energies, per magnetic atom, are from rougher runs with fewer k-points, on the structure relaxed from parallel spins. With the two compared states relaxed and with the full k-points, the best other state lies 22 meV per magnetic atom higher. Most of the moment lies outside the spheres of the atoms that count as magnetic, so these energies aren't couplings between those atoms' spins. One rougher run, whose opposed spins are slight within the atomic spheres, ended 0.4 meV per magnetic atom above parallel spins, and isn't counted among the other states. So parallel spins may lead by less or not at all. The atoms that count as magnetic here are 1/3 of the Ba.", "It isn't a half-metal: the minority spin has a gap of 1.00 eV, but the Fermi level lies 0.27 eV above it."]}}